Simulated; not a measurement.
{"formula": "Mg2CrBr6", "space_group": "C2/m", "property": "effective masses", "method": {"name": "r²SCAN+U+rVV10 without spin–orbit coupling or phonons, as the bare bands' conductivity masses, averaged over each edge's carriers at 300 K", "program": "The DFT code and BoltzTraP2 26.3.1"}, "notes": ["A carrier's mass is the harmonic mean over directions.", "The distance to the next band is the least at one k-point, among the states within 0.1 eV of the edge.", "The moments are held in their order, which a real crystal may have lost at 300 K. Another order, even of nearly the same energy, can halve or double a heavy mass.", "Values are capped at 50 mₑ. A heavier mass is only rough, and the interpolation's noise can make it far too light.", "These masses can depend strongly on the U, and with the same U two codes differed by a quarter in one of our tests. Real carriers in such a crystal may hop as small polarons, which are left out.", "The remaining notes are on the crystal's structure and ground state.", "In our tests on five chlorides and bromides, the gap in r²SCAN with a U was up to 1.5 eV too narrow.", "r²SCAN+U+rVV10 can choose the wrong magnetic order, or give one to a crystal that really has none."], "caution": "Some of these results are doubtful; see the notes after them.", "structure": {"cell": {"a": 16.412, "b": 3.879, "c": 7.726, "beta": 104.05}, "sites": [["Mg", "4i", 0.3369, 0, 0.6608], ["Cr", "2a", 0, 0, 0], ["Br", "4i", 0.1606, 0, 0.0918], ["Br", "4i", 0.17, 0, 0.5808], ["Br", "4i", 0.5001, 0, 0.7532]], "relaxed_in": "r²SCAN+U+rVV10 (U = 1 eV on Cr)", "starting_structure": "a calculated one from the Alexandria database"}, "values": {"electron_mass_mₑ": 13, "electron_masses_by_direction_mₑ": {"along b": 7.8, "along a": 11, "normal to the ab plane": "over 50"}, "electron_mass_within_layers_mₑ": 12, "electron_density_of_states_mass_mₑ": 9.1, "effective_density_of_conduction_states_at_300_K_per_cm3": 6.9e+20, "distance_to_the_next_conduction_band_of_its_spin_eV": 1.94, "hole_mass_mₑ": 3.0, "hole_masses_by_direction_mₑ": {"along b": 1.0, "at 5° from c": "over 50", "at 5° from the normal to the bc plane": "over 50"}, "hole_mass_within_layers_mₑ": 2.0, "hole_density_of_states_mass_mₑ": 7.2, "effective_density_of_valence_states_at_300_K_per_cm3": 4.8e+20, "distance_to_the_next_valence_band_of_its_spin_eV": 1.14}, "ground_state": {"method": "r²SCAN+U+rVV10", "program": "dft", "energy_above_hull_meV_per_atom": 14, "magnetic_order": "antiferromagnetic", "kind_of_order_is_decided_in_this_method": false}, "notes_on_the_results": {"notes": ["Electrons: 7.84 mₑ along b, 10.7 along a and 520 normal to the ab plane, with a harmonic mean of 13.4. Within the layers the mass runs from 7.84 mₑ along b to 25.2 at 23° from [101], with a harmonic mean of 12.0. Their density-of-states mass, with all bands and valleys, is 9.11 mₑ. At the edge's own wavevector, the next band of its spin lies 2.01 eV higher. Among the states within 0.1 eV of the edge, that vertical distance falls to about 1.94 eV.", "Holes: 1.01 mₑ along b, 290 at 5° from c and 1100 at 5° from the normal to the bc plane, with a harmonic mean of 3.03. Within the layers the mass runs from 1.01 mₑ along b to 630 at 23° from [101], with a harmonic mean of 2.03, or 1.99 with the heavier counted as 50. Their density-of-states mass, with all bands and valleys, is 7.20 mₑ. At the edge's own wavevector, the next band of its spin lies 1.60 eV lower. Among the states within 0.1 eV of the edge, that vertical distance falls to about 1.14 eV.", "The gap of these bands, 1.03 eV, is well under HSE06's, 2.49, but HSE06 can overstate the gaps of such compounds, so either may be the nearer.", "The magnetic cell is twice as large as the crystal's primitive cell. That folds the bands, so the next band can be the same one, brought from another wavevector.", "The remaining notes are on the crystal's structure and ground state.", "The magnetic order is undecided, since the lowest states are too close to rank with confidence.", "The gap depends on the order: in r²SCAN+U+rVV10 and on the same k-points, another state, with a net moment of 4.0 μB per formula unit, has a gap that is 0.12 eV narrower."], "on_the_method": {"known_error": "We have no test on magnets or on bands as narrow as its electrons' and holes', whose masses depend strongly on the functional and the U, and whose real carriers often hop as small polarons."}}, "run_times": {"this_property": ["r²SCAN+U+rVV10 single point with band energies, 5 runs (18 atoms, 80 k-points, spin-polarised): from 15 s (bands at 1 k-point) to 1.8 min (bands at 320 k-points) on 16 vCPUs, summing to 4.1 min.", "BoltzTraP2, band interpolation and Boltzmann transport (18 atoms, 4 bands, 145 irreducible k-points): 2 s on 4 vCPUs (AMD EPYC).", "Together these used 65 vCPU-minutes."]}}